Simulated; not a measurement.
{"formula": "Ca5Ge2Te2", "space_group": "Cmce", "property": "band gap under pressure", "method": {"name": "r²SCAN+rVV10, from cells of slightly less and more volume with the shape and atoms relaxed, at 0 K", "program": "dft", "known_error": "In our tests of r²SCAN on nine mostly stiff crystals without moments, the gap's dE/d ln V was on average 1.0 eV from the measured one and its dE/dP 7 meV per GPa, though a soft crystal's error per GPa can be many times that."}, "notes": ["The slopes leave out spin–orbit coupling, which can change them.", "The remaining notes are on the crystal's structure and ground state.", "The gap in r²SCAN+rVV10 is typically 20 to 30% too narrow, by our tests."], "caution": "Some of these results are doubtful; see the notes after them.", "values": {"gap_slope_with_pressure_meV_per_GPa": 31.8, "gap_slope_with_log_volume_eV": -1.45, "least_direct_gap_slope_with_log_volume_eV": -0.98, "hydrostatic_bulk_modulus_GPa": 45.6}, "structure": {"cell": {"a": 15.797, "b": 7.944, "c": 7.959}, "sites": [["Ca", "4a", 0, 0, 0], ["Ca", "16g", 0.1287, 0.1691, 0.3319], ["Ge", "8f", 0, 0.1194, 0.6189], ["Te", "8d", 0.2056, 0, 0]], "relaxed_in": "r²SCAN+rVV10", "starting_structure": "a guess, made by putting other elements into another crystal's structure, and relaxing or resizing it with learned potentials"}, "ground_state": {"method": "r²SCAN+rVV10", "program": "dft", "energy_above_hull_meV_per_atom": 0, "band_gap_eV": 1.26, "band_gap_with_spin_orbit_eV": 1.25, "magnetic_order": "none"}, "notes_on_the_results": {"notes": ["With 2% less and more volume (steps of 0.02 in ln V), and the shape and atoms relaxed, the pressure changes by +0.95 and −0.87 GPa, which is a bulk modulus of 45.6 GPa. Each 1% of volume changes a by 0.36%, b by 0.31% and c by 0.33%.", "The r²SCAN+rVV10 gap changes by +28 meV when squeezed and by −30 meV when stretched, so dE/d ln V is −1.45 eV and dE/dP is 31.8 meV per GPa.", "The least direct gap changes by +19 meV when squeezed and by −20 meV when stretched, so its dE/d ln V is −0.98 eV and its dE/dP is 21.4 meV per GPa.", "A slope of under 1 eV in the volume is within the method's error, so even its sign is unsure."]}, "run_times": {"this_property": ["r²SCAN+rVV10 relaxation in a fixed cell, 6 runs (18 atoms, 90 k-points): from 8 s (1 step) to 14 s (4 steps) on 16 vCPUs (AMD EPYC), summing to 67 s.", "r²SCAN+rVV10 single point with band energies, 3 runs (18 atoms, 3×3×3 k-mesh, bands at 28 k-points): 6 to 7 s each on 16 vCPUs (AMD EPYC), summing to 20 s.", "Together these used 23 vCPU-minutes."]}}